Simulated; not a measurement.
{"formula": "PdSeO3", "space_group": "C2/m", "property": "point defect", "of": {"defect": "O vacancy", "site": ["O", "8j", 0.2244, 0.3083, 0.7096]}, "method": {"name": "HSE06 supercell at one k-point, with the atoms held where r²SCAN+rVV10 left them after a search in PBEsol, and corrected for its size", "program": "VASP 6.6.1, with our DFT code for the band gap and the permittivities, and pydefect 0.10.1 for the correction", "known_error": "Seven anion vacancies' levels were 0.5 eV from measured ones on average."}, "caution": "Some of these results are doubtful; see the notes after them.", "values": {"host_band_gap_eV": 2.19, "stable_charges": [0], "further_charges_may_be_stable": true, "transition_levels": []}, "structure": {"cell": {"a": 6.582, "b": 7.082, "c": 7.017, "beta": 117.35}, "sites": [["Pd", "4e", 0.25, 0.25, 0], ["Se", "4i", 0.1691, 0, 0.3556], ["O", "4i", 0.1136, 0, 0.8655], ["O", "8j", 0.2244, 0.3083, 0.7096]], "relaxed_in": "r²SCAN+rVV10", "starting_structure": "a calculated one from the Materials Project"}, "ground_state": {"method": "r²SCAN+rVV10", "program": "our DFT code", "energy_above_hull_meV_per_atom": 7, "magnetic_order": "none"}, "notes_on_the_results": {"notes": ["Charges from +2 to 0 were calculated, in a supercell of 50 atoms whose images lie 9.7 Å apart. There, at one mean-value k-point, away from Γ, VASP relaxed eight defect structures with PBEsol, and then, with r²SCAN+rVV10, the best at each charge that the defect held. A relaxation stops, often at its first step in the second functional, once it is predicted to gain under 4 meV more in the first or 8 meV in the second, and that gain is counted. One that runs out of steps may have up to 50 meV left. The size correction (after Kumagai and Oba) uses a static permittivity of 5.1 to 7.6 by axis. Of two sites it is on the one that is lowest at a charge of +2, by 0.64 eV in PBEsol. Its other charges were started only there, and on another site its levels may differ.", "VASP then ran HSE06 on two of the defect's structures and on the perfect cell, with the atoms held. Those are the states that were stable in r²SCAN or might become so, and the hybrid hasn't tested any other charge. The valence-band top is the perfect cell's highest level, moved by r²SCAN's step from its k-point to the true top, and the gap of 2.2 eV is HSE06's by our DFT code.", "The defect is neutral at every Fermi level, with no level found in the gap. No positive state was found to be stable in the gap (though the crossing (+1/0) lies only 0.17 eV inside the valence band). No negative state was found to be stable in the gap.", "Counting from the valence-band top, the study from r²SCAN+rVV10's energies, in the same gap, has no level in the gap.", "At a charge of 0, its nearest Se (at first 1.68 Å away) moves about 0.75 Å inwards, and its nearest Pd (at first 2.01 Å away) moves about 0.05 Å inwards.", "At a charge of +1, HSE06 leaves a force of 1.4 eV/Å, net of any in the perfect cell, on an atom of a localised state that misses being stable by 0.17 eV, so that state might gain up to some tenths of an eV by relaxing.", "No run was made at a negative charge, since the search stops where PBEsol shows no level of the defect's own for more electrons, so such a state isn't ruled out.", "The remaining notes are on the crystal's structure and ground state.", "In our tests on compounds of Rh, Ir, Pd, Pt or Au with oxygen or a halogen, so narrow a gap in r²SCAN+rVV10 was typically 45 to 65% narrower than HSE06's, which may itself be too wide."]}, "run_times": {"this_property": ["Our DFT code, r²SCAN single point, 2 runs (10 atoms): 7 s (64 k-points) and 10 s (288 k-points) on 4 vCPUs (AMD EPYC).", "Our DFT code, r²SCAN single point with band energies (10 atoms, 144 k-points, bands at 258 k-points): 8 s on 16 vCPUs (AMD EPYC).", "Our DFT code, r²SCAN single point with band energies, 2 runs (10 atoms, 144 k-points): 7 s (bands at 22 k-points) and 11 s (bands at 4 k-points) on 4 vCPUs.", "Our DFT code, HSE06 single point with band energies (10 atoms, 128 k-points, bands at 2 k-points): 52 s on 16 vCPUs (AMD EPYC).", "Our DFT code, r²SCAN DFPT Γ-point phonons, permittivity and Born charges with their ground state (10 atoms, 288 k-points, further k-points of its own for the field's response): 3.7 min on 16 vCPUs (Intel Xeon).", "pydefect, finite-size charge corrections, 8 runs: 2 to 4 s each on 4 vCPUs, summing to 21 s.", "Its runs, timed or not, include those on the perfect crystal, and the semilocal search for the defect's structures."]}}